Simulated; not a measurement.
{"formula": "La7Pt5", "space_group": "C2/m", "property": "optical response and colour of a metal", "method": {"name": "r²SCAN", "program": "dft", "known_error": "In our tests on 21 metals, its reflectance near 633 nm missed the measured one by 4 percentage points in the median, but by 19 to 28 in copper, TiN and AuAl₂, and in an earlier test by 38 in VN."}, "notes": ["The spectrum is that of independent particles, without local fields or spin–orbit coupling. The free electrons' damping isn't calculated, but taken as 0.1 eV. The transitions between bands are smeared by 0.1 eV, and their lifetimes, which would smooth peaks and dips, are left out.", "A reflectance is a flat surface's at normal incidence, and the colour is that of its mirror reflection in daylight. They and ε are means over polarisations. The film is free-standing and has that mean ε, and the sunlight is AM1.5G. The sphere is far smaller than the wavelength, and a value for a range is a mean over photon energy. The dip is the lowest clear local minimum from 390 to 750 nm, and its place is only rough.", "r²SCAN misplaces the f levels of La, so the transitions from or to them are unreliable.", "The lowest plasmon is taken as the first energy at which ε₁ rises through zero with an ε₂ under 2, or under 5 if that zero is sharp. The strongest peak of energy loss can lie far higher. Over 8 eV ε₁ often grazes zero, so the plasmon can be many eV wide, and another zero could have counted. Its energy hasn't been tested against measurement."], "structure": {"cell": {"a": 13.989, "b": 4.129, "c": 12.743, "beta": 104.24}, "sites": [["La", "2a", 0, 0, 0], ["La", "4i", 0.1554, 0, 0.5519], ["La", "4i", 0.24, 0, 0.8591], ["La", "4i", 0.4568, 0, 0.7155], ["Pt", "2d", 0, 0.5, 0.5], ["Pt", "4i", 0.1974, 0, 0.3188], ["Pt", "4i", 0.384, 0, 0.0758]], "relaxed_in": "r²SCAN", "starting_structure": "a calculated one from the Alexandria database"}, "values": {"unscreened_plasma_energy_of_free_electrons_eV": 2.44, "least_unscreened_plasma_energy_over_polarisations_eV": 2.27, "polarisation_of_plasmon_and_onset": "in the direction in which the crystal conducts best", "lowest_plasmon_eV": 11.39, "interband_onset_eV": null, "reflectance_percent": {"450 nm": 29, "550 nm": 55, "633 nm": 59, "650 nm": 60}, "permittivity_at_633_nm": {"ε1": -6.5, "ε2": 13}, "dip_in_reflectance": {"wavelength_nm": 420, "reflectance_percent": 24}, "interband_ε2": {"0.5 eV": 83, "0.75 eV": 51, "1 eV": 38, "1.25 eV": 29, "1.5 eV": 21, "2 eV": 12, "3 eV": 5.4, "5 eV": 7.6}, "plasmonic_quality_−ε1/ε2_at_633_nm": 0.52, "colour_CIELAB": {"L*": 78, "a*": -4, "b*": 26, "C*": 26}, "sunlight_absorbed_by_an_opaque_piece_percent": 42, "daylight_through_a_10_nm_film_percent": 41, "width_of_hyperbolic_range_eV": 0.0, "absorption_of_a_small_sphere_in_water_um2_per_um3": {"400 to 700 nm": 27, "700 to 1350 nm": 5.6}, "mean_interband_ε2_from_800_to_2500_nm": 41}, "ground_state": {"method": "r²SCAN", "program": "dft", "energy_above_hull_meV_per_atom": 20, "magnetic_order": "none"}, "notes_on_the_results": {"notes": ["The free electrons' plasma energy is 2.44 eV (2.6 at 43° from a, 2.4 at 29° from c and 2.3 along b). The plasmon is given for light polarised in the direction in which the crystal conducts best. That polarisation's ε₁ first rises through zero at 2.69 eV, but with an ε₂ of 5.3 that is too damped to count as a plasmon. The lowest zero that is sharp, or has little loss, is the plasmon at 11.39 eV.", "Up to 8 eV, the mean ε₂ of the transitions between bands has a local peak of 12 at 4.0 eV. For light polarised in the direction in which the crystal conducts best, the ε₂ of the transitions between bands is already over 1 at 0.3 eV, the lowest energy that is looked at, so no onset is given. A clear window, in which it stays under 1 just above the plasmon, is looked for only where the plasmon lies under 5 eV.", "At 633 nm, depending on the polarisation, the reflectance runs from 58 to 61%, a contrast of 3 points.", "Between 0.5 and 5 eV, a small sphere of it in water absorbs with its most prominent peak at 2.59 eV, where its cross-section for each volume is 41 μm² per μm³ and ε is −2.0 + 6.0i for the polarisation that absorbs most. By 5 eV that cross-section has risen further, to 70. The sphere's plasmon needs ε₁ near −3.5 and a small ε₂.", "From 3.94 eV to 4.44 eV, ε₁ is negative for one polarisation and positive for another, and that is the widest of several such stretches. But to count as hyperbolic it has to be larger in size than ε₂ in both, and no such range is 0.05 eV wide. Within that stretch it comes nearest at 4.22 eV, where ε is −1.6 + 12i along b and 1.5 + 11i nearly perpendicular to the ab plane."]}, "run_times": {"this_property": ["r²SCAN single point with independent-particle optics (12 atoms, 192 k-points, 96-point k-mesh for the optics, 292 bands, k·p interpolation between the k-points): 1.9 min on 16 vCPUs (AMD EPYC)."]}}